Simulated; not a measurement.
{"formula": "CdMoTeO6", "space_group": "P-42_1m", "property": "relaxed structure and ground state", "method": {"name": "optB88-vdW", "program": "VASP 6.6.1", "in_general": "The crystal is relaxed with density functional theory in VASP, a plane-wave PAW code, using optB88-vdW, a nonlocal van der Waals functional, with spin. DFT starts from a learned potential's guess (PET-MAD or PET-OMat) where that lies near the starting structure, and from the starting structure too where the guess goes far. A few collinear magnetic orders are tried wherever a moment survives, and the relaxation keeps the starting symmetry unless such an order lowers it. All this is at 0 K, for perfectly ordered crystals, without zero-point energy, spin–orbit coupling or a Hubbard U. VASP gives the energies, forces and stresses, and our own optimiser moves the atoms and the cell, with the stress corrected for the finite cutoff."}, "structure": {"cell": {"a": 5.314, "c": 9.093}, "sites": [["Cd", "2a", 0, 0, 0], ["Mo", "2c", 0, 0.5, 0.3168], ["Te", "2c", 0, 0.5, 0.7378], ["O", "4e", 0.1826, 0.6826, 0.4329], ["O", "4e", 0.2838, 0.7838, 0.7853], ["O", "4e", 0.3059, 0.8059, 0.1251]], "relaxed_in": "optB88-vdW", "starting_structure": "a measured one from the Crystallography Open Database", "before_relaxation": {"space_group": "P-42_1m", "cell": {"a": 5.286, "c": 9.066}, "sites": [["Cd", "2a", 0, 0, 0], ["Mo", "2c", 0, 0.5, 0.314], ["Te", "2c", 0, 0.5, 0.7424], ["O", "4e", 0.1803, 0.6803, 0.4299], ["O", "4e", 0.2821, 0.7821, 0.7872], ["O", "4e", 0.309, 0.809, 0.1231]]}}, "values": {"volume_Å3_per_atom": 14.26, "density_g_per_cm3": 5.59, "formation_energy_eV_per_atom": -1.692, "band_gap_eV": 3.01, "least_direct_gap_eV": 3.18, "magnetic_order": "none"}, "measured": ["Measured at an unlisted temperature: a = 5.286 Å and c = 9.066 Å (Zhao et al., Journal of Materials Chemistry C, 2013; COD 7233205). The relaxed volume is 1.4% larger. In the measured cell, the relaxed fractional coordinates put every atom within 0.05 Å of its measured place."], "notes_on_the_results": {"notes": ["Relaxed CdMoTeO₆: space group P-42_1m, 18 atoms in the primitive cell, 14.26 Å³ per atom, 5.59 g/cm³", "Neighbours: Cd has 8 O (4 at 2.24 and 4 at 2.72 Å). Mo has 4 O (2 at 1.73 and 2 at 1.87 Å) [MoO₄ tetrahedron, angles 105 to 121°]. Te has 4 O (2 at 1.92 and 2 at 2.18 Å, the nearest two 99° apart). O1 has 1 Mo at 1.73 Å. O2 has 1 Mo at 1.87 Å, 1 Te at 2.18 Å (Mo–O–Te 139°) and 2 Cd at 2.72 Å. O3 has 1 Te at 1.92 Å and 2 Cd at 2.24 Å. The shortest Cd–Cd distance is 3.76 Å and Cd–Mo 3.92 Å.", "The strongest bonds, judged by their lengths, form layers, and the shortest contact between those is O–O at 3.01 Å.", "Formation energy: −1.692 eV per atom, from hcp Cd (space group P6_3/mmc), bcc Mo (space group Im-3m), trigonal Te (space group P3_121) and O₂ molecules.", "Magnetism: no moments survive from a start with parallel spins.", "Band gap (optB88-vdW): 3.01 eV, indirect, from Γ to a point near k = (0.46, 0.01, 0.5). The least direct gap is 3.18 eV, at a point near k = (0.42, 0.05, 0.5). Here k is in the reciprocal axes of the conventional cell."]}, "run_times": {"this_calculation": ["VASP, optB88-vdW single point (18 atoms, 16 k-points, spin-polarised, light settings): 47 s on 32 vCPUs (AMD EPYC).", "The learned potential PET-OMat, finite-difference Hessian to precondition DFT's relaxation, 2 runs (18 atoms): 9 to 12 s each on 4 vCPUs (AMD EPYC).", "VASP, optB88-vdW relaxation, 2 runs (18 atoms): 2.3 min (16 k-points, 4 steps) and 2.8 min (72 k-points, 3 steps) on 32 vCPUs (AMD EPYC).", "VASP, optB88-vdW single point with band energies (18 atoms, 36 k-points, bands at 95 k-points): 4.4 min on 32 vCPUs (AMD EPYC).", "Together these used 5.5 vCPU-hours."]}}